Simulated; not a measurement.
{"material": "amorphous Si₅₅Ca₂₇Zr₁₈ oxide", "family": "silicate glasses and oxynitrides", "design": {"base": "Si", "second": "Zr", "second_percent": 18, "third": "Ca", "third_percent": 27, "fourth": null, "fourth_percent": 0, "nitrogen": 0}, "nominal_atomic_percent": {"Ca": 9.89, "O": 63.37, "Si": 20.15, "Zr": 6.59}, "method": "The learned potential PET-MAD-S 1.6 cooled 6 melts of about 100 atoms (starting temperature 3400 to 4300 K) at 75 to 95 K/ps, with its pressure corrected to DFT's, to 45% of their starting temperature, and then to 300 K in a few ps. r²SCAN+rVV10 then relaxed each glass's atoms and volume at 0 K. Springs kept the hot anions from pairing. So fast a quench leaves more disorder than a real glass has, and the composition may really crystallise or unmix. VASP then calculated the cells in r²SCAN+rVV10 at one k-point, without spin. A cell counts as relaxed if no force is over 0.15 eV/Å. A learned potential proposes how the ions follow a strain or a field, and directions in which it slides are pinned. That can leave one cell's modulus a fifth too high. The moduli are Voigt's averages, an upper bound. Neighbours are counted within 1.32 times the cation's usual distance to its three nearest anions, and their means are over the cations. The mean bond length averages each kind of bond's median. The formation energy is from the elements' crystals and molecules, whose runs had their own cutoff and k-meshes, with no correction. The electrons' responses are plain r²SCAN's. The spectrum is of independent electrons on a finer mesh, with the empty bands raised by HSE06's shift. Tauc's line is fitted where α is 30,000 to 200,000 per cm, and no gap is given where it ends well below the cells' lowest transitions. The index is at 633 nm, from ε∞ in a finite field, with that spectrum's dispersion.", "check_against_measurements": {"summary": "Against measurements on dense films and bulk glasses of oxides and oxynitrides, this method's mean error, and its root-mean-square error in a change, were: density 1% low and 5% (45 cases); Young's modulus 18% low and 21% (29 cases); index 1% high and 3% (34 cases); dielectric constant κ 3% low and 37% (76 cases); Tauc gap 13% low and 23% (31 cases, and 1 with no value). Over amorphous materials of all sorts, they were 1% high and 2% for 50 bond lengths, and 1% high and 13% for 53 coordination numbers. No formation energy or thermal conductivity was compared.", "properties": {"density": {"bar": "met", "least_change_taken_as_resolved": "12%"}, "Young's modulus": {"bar": "missed, with an error in a change of 21% (23% among films), against a bar of 11% and 64% for predicting no change", "least_change_taken_as_resolved": "26%"}, "refractive index": {"bar": "missed, with an error in a change of 4.1% among films, against a bar of 3.5% and 19% for predicting no change", "least_change_taken_as_resolved": "7%"}, "dielectric constant κ": {"bar": "missed, with an error in a change of 37% (45% among films), against a bar of 15% and 90% for predicting no change", "least_change_taken_as_resolved": "57%"}, "Tauc gap": {"bar": "missed, with an error in a change of 23%, against a bar of 9% and 39% for predicting no change", "least_change_taken_as_resolved": "26%"}, "mean bond length": {"bar": "missed, with an error in a change of 2.7% among films, against a bar of 2% and 22% for predicting no change", "least_change_taken_as_resolved": "4%"}, "mean coordination number": {"bar": "missed, with an error in a change of 13% (15% among films), against a bar of 10% and 69% for predicting no change", "least_change_taken_as_resolved": "17%"}}}, "density_g_per_cm3": {"mean": 3.158, "standard_error": 0.045, "cells": 6}, "youngs_modulus_gpa": {"mean": 80.184, "standard_error": 5.224, "cells": 6}, "refractive_index": {"mean": 1.688, "standard_error": 0.009, "cells": 4}, "static_dielectric_constant": {"mean": 9.142, "standard_error": 0.453, "cells": 4}, "tauc_gap_ev": {"mean": 5.74, "standard_error": 0.088, "cells": 4}, "mean_coordination": {"mean": 4.973, "standard_error": 0.05, "cells": 6}, "mean_bond_length_angstrom": {"mean": 1.999, "standard_error": 0.009, "cells": 6}, "formation_energy_ev_per_atom": {"mean": -3.222, "standard_error": 0.006, "cells": 6}, "reuss_lower_bound_on_youngs_modulus_gpa": 62.709, "neighbours": {"Ca": {"O": {"number": 6.2, "median_distance_angstrom": 2.406}}, "O": {"Ca": {"number": 0.974, "median_distance_angstrom": 2.406}, "Si": {"number": 1.27, "median_distance_angstrom": 1.628}, "Zr": {"number": 0.634, "median_distance_angstrom": 2.117}}, "Si": {"O": {"number": 4.008, "median_distance_angstrom": 1.628}}, "Zr": {"O": {"number": 6.05, "median_distance_angstrom": 2.117}}}, "spectrum": {"note": "Near and below the gap it includes the defect states that so fast a quench leaves.", "photon_energy_ev": [4.7, 5.2, 5.7, 6.2, 6.7, 7.2, 7.7, 8.2, 8.7], "epsilon_2": [0.0, 0.0, 0.002, 0.12, 0.462, 1.031, 1.564, 1.762, 1.914]}, "notes_on_the_results": {"remarks": ["HSE06's highest filled and lowest empty levels at Γ, which may be a defect's, lie 5.36, 5.79, 5.67, 5.92 eV apart in the cells. It puts the six levels on each side of the gap 1.20 eV further apart, on average, than r²SCAN does.", "Tauc's line is fitted to the cells' mean r²SCAN spectrum of independent electrons, raised by that much, where α is 30,000 to 200,000 cm⁻¹. α first reaches 10,000 cm⁻¹ at 6.10 eV and 100,000 cm⁻¹ at 6.85 eV.", "The cells' own indices are 1.707, 1.679, 1.666, 1.700, and those cells' mean density is 3.123 g/cm³."]}, "run_times": ["melt and quench on the learned potential PET-MAD-S 1.6 (with VASP's single points, to correct its pressure), 6 runs (98 to 101 atoms): 4,847 to 8,104 s each on 4 vCPUs (AMD EPYC, Intel Xeon).", "r²SCAN+rVV10 relaxation in VASP, 6 runs (98 to 101 atoms): 480 to 1,494 s each on 16 vCPUs (AMD EPYC, Intel Xeon).", "r²SCAN response to a field in VASP, 4 runs (98 to 101 atoms): 1,104 to 2,788 s each on 16 vCPUs (AMD EPYC, Intel Xeon).", "r²SCAN+rVV10 force constants in VASP, 4 runs (98 to 101 atoms): 442 to 859 s each on 16 vCPUs (AMD EPYC, Intel Xeon).", "r²SCAN+rVV10 elastic constants in VASP, 6 runs (98 to 101 atoms): 809 to 1,252 s each on 16 vCPUs (AMD EPYC).", "HSE06 levels in VASP, 4 runs (98 to 101 atoms): 145 to 396 s each on 16 vCPUs (AMD EPYC).", "r²SCAN optical spectrum in VASP, 4 runs (98 to 101 atoms): 605 to 781 s each on 16 vCPUs (AMD EPYC, Intel Xeon)."]}